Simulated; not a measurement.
{"material": "amorphous SiO₂/largely crystalline HfO₂ with an oxide layer of 50% Mo and 50% Tm", "family": "dipole layers between amorphous silica and largely crystalline hafnia", "design": {"dopant": "Mo", "codopant": "Tm", "share": 50}, "added_cations_1e14_per_cm2": {"Mo": 3.63, "Tm": 3.63}, "method": "Learned potentials made this structure. NEP89 quenched the two films, and PET-MAD relaxed them, and then, with every mass set to 25 u, melted the middle of the stack at 5000 K, held it at 3200 K for 4.5 ps, cooled it to 1400 K in 9 ps and then to 100 K, and relaxed it. r²SCAN in our DFT code at 500 eV (PAW, Γ point, dipole correction) then relaxed it for up to 12 steps, towards 0.12 eV/Å. Atoms tagged 0 stayed where the potentials put them, and those tagged 2 moved as one body. The undoped stacks' and crystalline oxides' values were calculated beforehand in our DFT code, with the same PAW files. A threshold shift is the vacuum step of a blank, which is the same stack with a layer of HfO₂, less this stack's. The learned potential is poor for open 4f shells, so it melted Lu in place of Tm, and only the DFT relaxation tells the two apart. There Tm is trivalent, with its 4f electrons held in the core, so their levels are left out of the gap.", "check_against_measurements": "This method missed its check: for six elements, differences between mean shifts were 0.32 V off, where 0.25 was allowed and predicting no change gives 0.44. That supports a large change's direction, and not its size. The other quantities are unchecked. No measured shift was compared for Mo. No measured shift was compared for Tm.", "limits": "There is no silicon channel, gate metal or fixed charge, and the layer was put at the interface by hand. The potentials have no explicit long-range electrostatics. PET-MAD's energies favour large dipoles more than r²SCAN's do, so it probably exaggerates differences between layers. The slab's free faces can set its gap. The melt's height is fixed by an assumed volume for each oxide, which the added thickness mostly repeats.", "note": "This is one small glass. Its step scatters from glass to glass by 0.6 to 1.2 V, depending on the layer, so only the mean of many is a prediction. A state's shares are as our DFT code divides it among the atoms, and another division would give other shares.", "caution": "Some of these results are doubtful; see the notes after them.", "zero_of_the_shifts": "The blank only adds HfO₂ to HfO₂, which should shift nothing, yet its vacuum step lies 0.26 ± 0.05 V from that of the stack with no layer, for an unknown cause. So the zero of these shifts is unsure by about that much, and those from the blank were mostly more negative than the measured ones. This layer's mean shift is negative from the blank and positive from the stack with no layer, so the calculation doesn't show which way it moves a threshold.", "threshold_shift_of_all_cells_V": {"mean": -0.023, "standard_error": 0.073, "cells": 126, "mean_from_the_stack_with_no_layer": 0.239}, "r2SCAN": {"vacuum_step_hafnia_less_silica_eV": -0.473, "slab_gap_eV": 2.642, "highest_filled_state_shares": {"O": 0.94, "Si": 0.0, "Hf": 0.05, "Tm": 0.01, "Mo": 0.0}, "lowest_empty_state_shares": {"O": 0.41, "Si": 0.01, "Hf": 0.01, "Tm": 0.02, "Mo": 0.55}, "threshold_shift_V": -1.367, "largest_force_left_eV_per_angstrom": 0.019, "dopants": {"Mo": {"effective_coordination_number": 4.07, "oxygen_bond_angstrom": 1.787, "share_of_its_oxygens_on_Si": 0.18, "share_of_its_oxygens_on_Hf": 0.29}, "Tm": {"effective_coordination_number": 5.11, "oxygen_bond_angstrom": 2.188, "share_of_its_oxygens_on_Si": 0.19, "share_of_its_oxygens_on_Hf": 0.43}}, "Si_O_Si_bridges": 44, "oxygens_on_one_Si": 8, "O_O_bonds": 0}, "structure_from_the_learned_potentials": {"cell_angstrom": [10.5, 10.5, 30.0], "elements": "O Si O Si O O Si Si O Si O Si O O O O Si O O O O Si Si O O O Si O O O O O Si O O O O Si O O O O Si O O Si Si Si O O O Si O O Si O O O O O O Si Si O O O O O Si Si Si Si O Hf O O Hf O O O Hf Hf O O O Hf O Hf O Hf O O Hf O O O O Hf O O O O O Hf Hf O O Hf Hf O O Hf Hf O Hf O O Hf O O O O O O O O Hf O Hf O Hf O O O O O O Hf O O O Hf Hf Hf O O O O O O O O Tm Mo Mo O O Mo O O O Tm Mo Tm O O O O O Tm", "tags": "00111000011111000101011110011001010101110110101111110011011000000000001111222222211212111121222212111111212122222222212111122221112212121111211111111111111111111111111111", "positions_angstrom": [[10.264, 2.8, 5.371], [2.263, 7.018, 6.916], [9.113, 4.246, 15.007], [6.984, 9.75, 11.993], [3.53, 7.002, 11.018], [3.798, 2.827, 8.161], [10.419, 5.594, 7.411], [8.931, 3.667, 5.88], [3.517, 6.931, 5.913], [3.297, 6.608, 12.588], [6.572, 2.338, 9.238], [3.777, 2.743, 9.809], [9.418, 1.786, 12.43], [2.495, 7.909, 13.198], [2.628, 7.058, 8.496], [5.298, 7.05, 7.737], [6.586, 6.3, 8.329], [8.645, 9.793, 12.135], [7.691, 7.498, 8.394], [8.907, 6.603, 10.591], [1.378, 5.684, 6.733], [9.93, 0.241, 12.152], [5.231, 6.249, 14.926], [7.703, 3.76, 11.346], [0.283, 0.301, 10.775], [4.754, 1.205, 6.219], [3.985, 2.627, 6.556], [6.665, 0.186, 10.684], [3.326, 1.568, 13.074], [5.816, 10.239, 8.19], [1.142, 0.468, 6.002], [2.401, 5.2, 12.547], [9.658, 3.0, 8.442], [0.952, 5.314, 16.975], [2.437, 2.69, 6.008], [2.022, 2.562, 15.322], [10.167, 6.987, 8.188], [6.482, 3.695, 10.157], [2.399, 3.268, 10.521], [6.578, 8.241, 11.628], [7.506, 3.908, 5.094], [1.349, 8.373, 10.451], [5.841, 0.813, 9.482], [3.308, 9.922, 7.312], [9.26, 2.442, 9.874], [5.055, 7.336, 6.149], [0.417, 9.536, 9.795], [9.057, 7.479, 9.277], [6.54, 5.363, 9.743], [6.343, 10.333, 13.332], [9.413, 9.016, 9.567], [1.577, 4.491, 11.283], [1.452, 8.335, 6.408], [1.031, 9.946, 8.408], [2.229, 7.08, 10.034], [4.31, 1.2, 9.976], [5.306, 8.948, 5.926], [1.387, 5.725, 10.268], [4.76, 6.419, 13.306], [5.923, 6.235, 5.284], [10.247, 4.506, 8.594], [1.723, 9.815, 6.986], [6.281, 4.722, 5.855], [6.855, 5.044, 7.344], [4.933, 3.802, 5.927], [8.547, 2.899, 7.263], [9.44, 5.187, 6.19], [0.447, 2.175, 7.856], [0.943, 2.064, 6.287], [4.836, 10.209, 6.884], [1.521, 8.997, 13.894], [9.264, 3.026, 11.381], [8.442, 6.885, 13.529], [7.667, 4.281, 19.152], [0.545, 6.357, 24.843], [0.54, 8.799, 24.904], [9.295, 2.411, 24.482], [2.291, 6.406, 22.884], [4.041, 6.356, 24.841], [2.292, 1.159, 22.9], [2.291, 7.652, 24.473], [2.872, 5.682, 17.367], [0.604, 5.194, 21.323], [9.291, 9.131, 23.091], [0.098, 1.006, 16.333], [5.794, 2.411, 24.482], [3.927, 10.349, 21.21], [5.651, 1.105, 20.587], [8.674, 3.383, 17.399], [2.2, 6.491, 20.708], [5.789, 6.41, 22.883], [9.535, 5.328, 19.188], [0.544, 4.994, 23.366], [2.292, 3.877, 23.085], [7.543, 8.799, 24.906], [0.542, 3.556, 24.9], [6.267, 4.954, 14.842], [9.292, 7.655, 24.474], [7.688, 5.254, 21.118], [3.797, 2.317, 20.536], [7.401, 7.868, 21.188], [5.207, 0.051, 19.04], [8.892, 7.206, 16.34], [4.397, 4.004, 19.624], [4.042, 10.245, 23.382], [0.479, 7.474, 20.166], [9.295, 6.407, 22.887], [3.903, 9.087, 19.355], [7.543, 10.247, 23.384], [5.794, 3.881, 23.087], [7.544, 1.114, 24.859], [2.293, 2.409, 24.482], [0.542, 10.246, 23.383], [9.296, 3.877, 23.083], [7.546, 4.993, 23.364], [0.546, 1.112, 24.859], [4.04, 8.797, 24.902], [9.028, 6.825, 20.773], [4.044, 1.111, 24.858], [9.644, 0.342, 18.929], [5.887, 5.388, 19.41], [0.747, 2.411, 21.041], [6.198, 2.842, 19.653], [5.793, 9.135, 23.095], [7.546, 3.556, 24.897], [5.793, 1.163, 22.9], [5.792, 7.653, 24.473], [3.882, 7.791, 20.902], [6.96, 7.771, 17.491], [5.504, 7.91, 18.896], [4.042, 4.993, 23.365], [2.291, 9.132, 23.091], [7.528, 0.416, 21.143], [9.293, 1.158, 22.901], [3.81, 6.105, 15.682], [7.54, 6.358, 24.837], [4.023, 4.149, 17.71], [9.385, 1.152, 20.842], [7.161, 5.265, 17.28], [2.262, 4.884, 19.409], [4.042, 3.554, 24.898], [0.401, 3.864, 19.742], [2.21, 1.059, 20.817], [5.764, 6.825, 20.806], [0.483, 7.988, 14.68], [8.513, 9.51, 14.798], [2.708, 7.362, 18.548], [0.517, 10.412, 21.288], [0.89, 2.461, 18.296], [4.914, 3.67, 10.592], [0.534, 10.052, 13.15], [8.985, 2.933, 20.055], [7.277, 6.386, 11.791], [3.034, 1.239, 14.702], [7.614, 4.039, 15.904], [4.061, 5.257, 21.239], [0.056, 3.981, 11.665], [9.147, 7.925, 14.749], [4.55, 1.089, 15.57], [0.56, 9.114, 17.392], [7.015, 9.579, 16.967], [10.446, 7.107, 18.055], [0.545, 0.305, 17.875], [6.577, 0.286, 15.34], [2.358, 9.971, 14.886], [7.033, 2.396, 15.611], [8.51, 7.586, 18.846], [2.217, 0.04, 18.943], [6.082, 7.433, 15.595], [0.21, 3.303, 16.409]]}, "structure_after_r2SCAN": {"cell_angstrom": [10.5, 10.5, 30.0], "elements": "O Si O Si O O Si Si O Si O Si O O O O Si O O O O Si Si O O O Si O O O O O Si O O O O Si O O O O Si O O Si Si Si O O O Si O O Si O O O O O O Si Si O O O O O Si Si Si Si O Hf O O Hf O O O Hf Hf O O O Hf O Hf O Hf O O Hf O O O O Hf O O O O O Hf Hf O O Hf Hf O O Hf Hf O Hf O O Hf O O O O O O O O Hf O Hf O Hf O O O O O O Hf O O O Hf Hf Hf O O O O O O O O Tm Mo Mo O O Mo O O O Tm Mo Tm O O O O O Tm", "tags": "00111000011111000101011110011001010101110110101111110011011000000000001111222222211212111121222212111111212122222222212111122221112212121111211111111111111111111111111111", "positions_angstrom": [[10.264, 2.8, 5.371], [2.263, 7.018, 6.916], [8.72, 3.897, 15.066], [6.866, 9.648, 11.988], [3.444, 6.906, 11.07], [3.798, 2.827, 8.161], [10.419, 5.594, 7.411], [8.931, 3.667, 5.88], [3.517, 6.931, 5.913], [3.116, 6.484, 12.621], [6.531, 2.301, 9.23], [3.737, 2.709, 9.802], [9.327, 1.688, 12.409], [2.244, 7.742, 13.2], [2.628, 7.058, 8.496], [5.298, 7.05, 7.737], [6.586, 6.3, 8.329], [8.52, 9.713, 12.151], [7.691, 7.498, 8.394], [8.892, 6.584, 10.583], [1.378, 5.684, 6.733], [9.828, 0.124, 12.178], [4.854, 5.88, 15.018], [7.654, 3.689, 11.319], [0.252, 0.22, 10.842], [4.754, 1.205, 6.219], [3.985, 2.627, 6.556], [6.586, 0.16, 10.722], [3.038, 1.177, 13.206], [5.816, 10.239, 8.19], [1.142, 0.468, 6.002], [2.259, 5.068, 12.535], [9.658, 3.0, 8.442], [0.461, 4.835, 16.937], [2.437, 2.69, 6.008], [1.642, 2.177, 15.411], [10.167, 6.987, 8.188], [6.433, 3.656, 10.142], [2.34, 3.203, 10.485], [6.502, 8.153, 11.517], [7.506, 3.908, 5.094], [1.313, 8.317, 10.425], [5.802, 0.786, 9.498], [3.308, 9.922, 7.312], [9.23, 2.389, 9.842], [5.055, 7.336, 6.149], [0.412, 9.512, 9.796], [9.054, 7.473, 9.278], [6.516, 5.32, 9.716], [6.165, 10.101, 13.342], [9.403, 9.01, 9.553], [1.489, 4.41, 11.24], [1.452, 8.335, 6.408], [1.031, 9.946, 8.408], [2.192, 7.02, 10.033], [4.263, 1.168, 9.962], [5.306, 8.948, 5.926], [1.345, 5.662, 10.232], [4.511, 6.27, 13.418], [5.923, 6.235, 5.284], [10.247, 4.506, 8.594], [1.723, 9.815, 6.986], [6.281, 4.722, 5.855], [6.855, 5.044, 7.344], [4.933, 3.802, 5.927], [8.547, 2.899, 7.263], [9.44, 5.187, 6.19], [0.447, 2.175, 7.856], [0.943, 2.064, 6.287], [4.836, 10.209, 6.884], [1.251, 8.755, 13.967], [9.196, 2.928, 11.366], [8.192, 6.67, 13.612], [7.054, 3.692, 19.174], [-0.106, 5.708, 24.877], [-0.111, 8.15, 24.938], [8.644, 1.762, 24.516], [1.64, 5.757, 22.918], [3.39, 5.707, 24.875], [1.641, 0.509, 22.934], [1.64, 7.003, 24.507], [2.369, 5.146, 17.337], [-0.031, 4.564, 21.364], [8.64, 8.482, 23.125], [-0.405, 0.542, 16.303], [5.143, 1.762, 24.516], [3.286, 9.709, 21.229], [5.005, 0.497, 20.594], [8.186, 2.877, 17.404], [1.604, 5.853, 20.8], [5.138, 5.761, 22.917], [8.934, 4.774, 19.23], [-0.107, 4.344, 23.4], [1.641, 3.228, 23.119], [6.892, 8.15, 24.94], [-0.108, 2.906, 24.935], [5.888, 4.6, 14.867], [8.641, 7.006, 24.508], [7.046, 4.645, 21.118], [3.16, 1.698, 20.574], [6.789, 7.219, 21.232], [4.538, -0.52, 19.037], [8.48, 6.814, 16.408], [3.764, 3.375, 19.633], [3.391, 9.596, 23.416], [-0.066, 6.881, 20.276], [8.644, 5.758, 22.921], [3.294, 8.461, 19.371], [6.892, 9.598, 23.418], [5.143, 3.232, 23.121], [6.893, 0.464, 24.893], [1.642, 1.759, 24.516], [-0.109, 9.596, 23.417], [8.645, 3.228, 23.117], [6.895, 4.344, 23.398], [-0.105, 0.462, 24.893], [3.389, 8.148, 24.936], [8.446, 6.213, 20.814], [3.393, 0.462, 24.892], [9.058, -0.138, 18.9], [5.232, 4.778, 19.405], [0.109, 1.792, 21.059], [5.568, 2.237, 19.663], [5.142, 8.486, 23.129], [6.895, 2.907, 24.931], [5.142, 0.514, 22.934], [5.141, 7.004, 24.507], [3.272, 7.14, 20.907], [6.514, 7.398, 17.629], [4.976, 7.371, 18.963], [3.391, 4.344, 23.4], [1.64, 8.482, 23.125], [6.885, -0.186, 21.15], [8.642, 0.508, 22.935], [3.417, 5.609, 15.708], [6.89, 5.709, 24.871], [3.377, 3.528, 17.725], [8.745, 0.542, 20.857], [6.682, 4.78, 17.344], [1.627, 4.359, 19.406], [3.391, 2.905, 24.932], [-0.23, 3.268, 19.778], [1.572, 0.438, 20.858], [5.165, 6.182, 20.838], [0.208, 7.707, 14.683], [8.24, 9.207, 14.913], [2.104, 6.85, 18.471], [-0.136, 9.795, 21.312], [0.344, 1.94, 18.312], [4.871, 3.64, 10.585], [0.358, 9.89, 13.219], [8.363, 2.341, 20.066], [7.231, 6.312, 11.753], [2.727, 0.894, 14.84], [7.196, 3.646, 15.921], [3.423, 4.597, 21.278], [-0.021, 3.892, 11.63], [8.888, 7.628, 14.906], [4.239, 0.755, 15.713], [-0.073, 8.612, 17.364], [6.651, 9.201, 17.108], [10.008, 6.574, 18.149], [-0.03, -0.192, 17.862], [6.261, -0.103, 15.423], [2.067, 9.624, 15.066], [6.651, 2.014, 15.508], [8.054, 7.115, 18.937], [1.58, -0.517, 18.958], [5.635, 7.051, 15.778], [-0.267, 2.807, 16.411]]}, "notes_on_the_results": {"known_limit": "Where our DFT code holds a lanthanide's 4f shell in the core, it uses pslibrary's PAW files with an added f projector. That projector was set by agreement with VASP, so a repeat in VASP isn't wholly independent. "}, "run_times": ["melt and quench of 2 cells with the learned potential PET-MAD, 64 runs (170 atoms): 2,460 to 6,256 s each on 4 vCPUs (AMD EPYC, Intel Xeon).", "r²SCAN relaxation in our DFT code, 127 runs (170 atoms): 142 to 1,276 s each on 16 vCPUs (AMD EPYC, Intel Xeon).", "HSE06 single point in our DFT code, 4 runs (170 atoms): 620 to 1,234 s each on 16 vCPUs (AMD EPYC, Intel Xeon)."]}